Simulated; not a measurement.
{"formula": "RhPt9Ga2", "space_group": "P4/mmm", "property": "relaxed structure and formation energy", "method": {"name": "r²SCAN", "program": "our DFT code", "known_error": "On alloys and other crystals with few anions or none in our tests, it missed measured formation enthalpies by 0.05 eV per atom and volumes by 1.5% on average. Its competing phases and elements may have used any of our builds. Put on one zero, their energies agreed within 0.13 meV per atom in nine of ten, but about one magnetic run in fifty ended in another state."}, "notes": ["A learned potential took the relaxation's first steps, and DFT finished it. No distortion of lower symmetry was looked for, except any that an order of spins or orbitals brings, so the crystal may be unstable against one.", "The values with spin–orbit coupling rest on a further run, with no atom moved and the spins started along c. All the others leave it out. In our tests on six compounds, our DFT code and VASP differed by 0.01 eV per atom on average in the coupling's effect on the formation energy.", "The hull is built from a list of measured and predicted phases of these elements, in the same method. Most of those were relaxed by a learned potential and then loosely by DFT, which in a few left the potential's cell as it was.", "In our tests the cohesive energies of 22 transition metals missed by 0.4 eV per atom on average, and a compound carries its elements' errors in proportion.", "The states at the Fermi level are averaged over about 0.1 eV.", "A label such as Pt1 counts that element's sites, in the structure's order.", "The formation energy is relative to fcc Rh, fcc Pt and α-Ga.", "Our list of phases has no other structure of this formula, so none was compared.", "The magnetic orders were compared without spin–orbit coupling, which is strong on Rh, and can change which is lowest.", "r²SCAN can give a metal moments that are too large, or that the real one lacks, and can choose the wrong order."], "caution": "Some of these results are doubtful; see the notes after them.", "values": {"formation_energy_eV_per_atom": -0.289, "energy_above_hull_meV_per_atom": 39, "cohesive_energy_eV_per_atom": 5.48, "band_gap_eV": 0.0, "states_at_fermi_level_per_eV_per_atom": 0.98, "unenhanced_sommerfeld_coefficient_mJ_per_K2_per_mol_of_atoms": 2.32, "density_g_per_cm3": 18.48, "volume_Å3_per_atom": 14.96, "magnetic_order": "antiferromagnetic", "kind_of_order_is_decided_in_this_method": false, "net_moment_μB_per_formula_unit": 0.0, "formation_energy_with_spin_orbit_eV_per_atom": -0.274, "band_gap_with_spin_orbit_eV": 0.0, "states_at_fermi_level_with_spin_orbit_per_eV_per_atom": 0.86, "dimensions_of_bonding": 3, "is_polar": false, "nearest_neighbours_Å": {"Pt–Ga": 2.75, "Pt–Pt": 2.75, "Rh–Pt": 2.77}, "neighbours": {"Rh": "12 Pt (4 at 2.77 and 8 at 2.78 Å) [cuboctahedron]", "Pt1": "4 Rh at 2.77 Å and 8 Pt at 2.78 Å [cuboctahedron]", "Pt2": "8 Pt (4 at 2.76 and 4 at 2.77 Å) and 4 Ga at 2.76 Å [cuboctahedron]", "Pt3": "8 Pt (4 at 2.75 and 4 at 2.76 Å) and 4 Ga at 2.77 Å [cuboctahedron]", "Pt4": "2 Ga at 2.75 Å, 8 Pt (2 at 2.75, 4 at 2.77 and 2 at 2.78 Å) and 2 Rh at 2.78 Å [cuboctahedron]", "Ga": "12 Pt (4 at 2.75, 4 at 2.76 and 4 at 2.77 Å) [cuboctahedron]"}, "shortest_distances_of_other_pairs_Å": {"Ga–Ga": 3.9, "Rh–Ga": 3.9, "Rh–Rh": 3.92}, "lowest_mixture_of_other_formulas": [{"formula": "Pt3Ga", "space_group": "P4/mbm", "share_of_atoms": 0.667, "formation_energy_eV_per_atom": -0.48, "structure_is_from": "the Materials Project"}, {"formula": "RhPt3", "space_group": "I4/mmm", "share_of_atoms": 0.333, "formation_energy_eV_per_atom": -0.025, "structure_is_from": "the Materials Project"}], "energy_above_that_mixture_meV_per_atom": 39}, "structure": {"cell": {"a": 3.918, "c": 11.695}, "sites": [["Rh", "1a", 0, 0, 0], ["Pt", "1c", 0.5, 0.5, 0], ["Pt", "2e", 0, 0.5, 0.5], ["Pt", "2h", 0.5, 0.5, 0.3339], ["Pt", "4i", 0, 0.5, 0.1685], ["Ga", "2g", 0, 0, 0.3334]], "relaxed_in": "r²SCAN", "before_relaxation": {"source": "a calculated one from the Alexandria database", "space_group": "P4/mmm", "cell": {"a": 3.947, "c": 11.825}, "sites": [["Rh", "1a", 0, 0, 0], ["Pt", "1c", 0.5, 0.5, 0], ["Pt", "2e", 0, 0.5, 0.5], ["Pt", "2h", 0.5, 0.5, 0.3343], ["Pt", "4i", 0, 0.5, 0.1686], ["Ga", "2g", 0, 0, 0.3332]]}}, "notes_on_the_results": {"notes": ["The magnetic order is undecided, since the lowest states are too close to rank with confidence."]}, "run_times": {"relaxation_and_ground_state": ["The learned potential PET-MAD, first guess at the structure, which DFT may not use (12 atoms): 13 s on 4 vCPUs (Intel Xeon).", "Our DFT code, r²SCAN single point, 6 runs (12 atoms): from 7 s (243 k-points, light settings) to 15 s (256 k-points, spin-polarised, light settings) on 4 vCPUs (AMD EPYC), summing to 69 s.", "Our DFT code, r²SCAN single point, 11 runs (spin-polarised): from 18 s (24 atoms, 98 k-points, light settings) to 3.4 min (48 atoms, 200 k-points) on 16 vCPUs, summing to 9.1 min.", "Our DFT code, r²SCAN relaxation, 7 runs (spin-polarised): from 9 s (12 atoms, 196 k-points, 5 steps) to 81 s (24 atoms, 400 k-points, 4 steps) on 16 vCPUs, summing to 4.7 min.", "Our DFT code, r²SCAN single point with band energies (24 atoms, 400 k-points, bands at 65 k-points, spin-polarised): 39 s on 16 vCPUs (AMD EPYC).", "Our DFT code, r²SCAN single point with density of states (24 atoms, 64 k-points, 512-point k-mesh for the density of states, spin-polarised): 44 s on 16 vCPUs (Intel Xeon).", "Our DFT code, r²SCAN+SOC single point with density of states (24 atoms, 64 k-points, 512-point k-mesh for the density of states): 2.9 min on 16 vCPUs (Intel Xeon).", "Together these used 4.9 vCPU-hours."]}}